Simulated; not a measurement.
{"material": "amorphous Zr₅₁Si₃₆Y₁₃ oxynitride with 46% N", "family": "amorphous high-κ oxides", "design": {"base": "Zr", "second": "Y", "second_percent": 13, "third": "Si", "third_percent": 36, "fourth": null, "fourth_percent": 0, "nitrogen": 46}, "nominal_atomic_percent": {"N": 28.12, "O": 33.01, "Si": 13.99, "Y": 5.05, "Zr": 19.82}, "method": "The learned potential PET-MAD-S 1.6 cooled 6 melts of about 102 atoms (starting temperature 3800 to 4200 K) at 83 to 280 K/ps, with its pressure corrected to DFT's, to 45% of their starting temperature, and then to 300 K in a few ps. r²SCAN+rVV10 then relaxed each glass's atoms and volume at 0 K. Springs kept the hot anions from pairing. So fast a quench leaves more disorder than a real glass has, and the composition may really crystallise or unmix. VASP then calculated the cells in r²SCAN+rVV10 at one k-point, without spin. A cell counts as relaxed if no force is over 0.15 eV/Å. A learned potential proposes how the ions follow a strain or a field, and directions in which it slides are pinned. That can leave one cell's modulus a fifth too high. The moduli are Voigt's averages, an upper bound. Neighbours are counted within 1.32 times the cation's usual distance to its three nearest anions, and their means are over the cations. The mean bond length averages each kind of bond's median. The formation energy is from the elements' crystals and molecules, whose runs had their own cutoff and k-meshes, with no correction. The electrons' responses are plain r²SCAN's. The spectrum is of independent electrons on a finer mesh, with the empty bands raised by HSE06's shift. Tauc's line is fitted where α is 30,000 to 200,000 per cm, and no gap is given where it ends well below the cells' lowest transitions. The index is at 633 nm, from ε∞ in a finite field, with that spectrum's dispersion.", "check_against_measurements": {"summary": "Against measurements on dense films and bulk glasses of oxides and oxynitrides, this method's mean error, and its root-mean-square error in a change, were: density 1% low and 5% (45 cases); Young's modulus 18% low and 21% (29 cases); index 1% high and 3% (34 cases); dielectric constant κ 3% low and 37% (76 cases); Tauc gap 13% low and 23% (31 cases, and 1 with no value). Over amorphous materials of all sorts, they were 1% high and 2% for 50 bond lengths, and 1% high and 13% for 53 coordination numbers. No formation energy or thermal conductivity was compared.", "properties": {"density": {"bar": "met", "least_change_taken_as_resolved": "12%"}, "Young's modulus": {"bar": "missed, with an error in a change of 21% (23% among films), against a bar of 11% and 64% for predicting no change", "least_change_taken_as_resolved": "26%"}, "refractive index": {"bar": "missed, with an error in a change of 4.1% among films, against a bar of 3.5% and 19% for predicting no change", "least_change_taken_as_resolved": "7%"}, "dielectric constant κ": {"bar": "missed, with an error in a change of 37% (45% among films), against a bar of 15% and 90% for predicting no change", "least_change_taken_as_resolved": "57%"}, "Tauc gap": {"bar": "missed, with an error in a change of 23%, against a bar of 9% and 39% for predicting no change", "least_change_taken_as_resolved": "26%"}, "mean bond length": {"bar": "missed, with an error in a change of 2.7% among films, against a bar of 2% and 22% for predicting no change", "least_change_taken_as_resolved": "4%"}, "mean coordination number": {"bar": "missed, with an error in a change of 13% (15% among films), against a bar of 10% and 69% for predicting no change", "least_change_taken_as_resolved": "17%"}}}, "known_limit": "In the comparison with measurements, five of nine films with much La or Zr had a calculated κ of 1.6 to 1.8 times the measured one, though two of LaLuO₃ had a third too little. So a rise in κ that comes from adding either may not be real.", "density_g_per_cm3": {"mean": 4.731, "standard_error": 0.032, "cells": 6}, "youngs_modulus_gpa": {"mean": 140.773, "standard_error": 6.072, "cells": 5}, "refractive_index": {"mean": 2.282, "standard_error": 0.012, "cells": 4}, "static_dielectric_constant": {"mean": 20.91, "standard_error": 1.136, "cells": 4}, "tauc_gap_ev": {"mean": 3.582, "standard_error": 0.079, "cells": 4}, "mean_coordination": {"mean": 5.36, "standard_error": 0.029, "cells": 6}, "mean_bond_length_angstrom": {"mean": 2.077, "standard_error": 0.002, "cells": 6}, "formation_energy_ev_per_atom": {"mean": -2.501, "standard_error": 0.005, "cells": 6}, "reuss_lower_bound_on_youngs_modulus_gpa": 128.128, "neighbours": {"N": {"Si": {"number": 1.145, "median_distance_angstrom": 1.718}, "Y": {"number": 0.474, "median_distance_angstrom": 2.443}, "Zr": {"number": 2.069, "median_distance_angstrom": 2.182}}, "O": {"Si": {"number": 0.724, "median_distance_angstrom": 1.659}, "Y": {"number": 0.596, "median_distance_angstrom": 2.313}, "Zr": {"number": 1.847, "median_distance_angstrom": 2.174}}, "Si": {"N": {"number": 2.302, "median_distance_angstrom": 1.718}, "O": {"number": 1.709, "median_distance_angstrom": 1.659}}, "Y": {"N": {"number": 2.645, "median_distance_angstrom": 2.443}, "O": {"number": 3.903, "median_distance_angstrom": 2.313}}, "Zr": {"N": {"number": 2.934, "median_distance_angstrom": 2.182}, "O": {"number": 3.074, "median_distance_angstrom": 2.174}}}, "spectrum": {"note": "Near and below the gap it includes the defect states that so fast a quench leaves.", "photon_energy_ev": [2.6, 3.1, 3.6, 4.1, 4.6, 5.1, 5.6, 6.1, 6.6], "epsilon_2": [0.0, 0.021, 0.051, 0.53, 1.519, 2.864, 3.973, 4.442, 4.751]}, "notes_on_the_results": {"remarks": ["1 of the 6 melts showed Bragg peaks at first, and ended amorphous only when cooled again, faster.", "Cell 3 gave no elastic constants. They came out unstable, which this method's noise can cause.", "HSE06's highest filled and lowest empty levels at Γ, which may be a defect's, lie 3.56, 3.49, 3.15, 3.76 eV apart in the cells. It puts the six levels on each side of the gap 0.89 eV further apart, on average, than r²SCAN does.", "Tauc's line is fitted to the cells' mean r²SCAN spectrum of independent electrons, raised by that much, where α is 30,000 to 200,000 cm⁻¹. α first reaches 10,000 cm⁻¹ at 3.80 eV and 100,000 cm⁻¹ at 4.50 eV.", "The cells' own indices are 2.313, 2.280, 2.278, 2.257, and those cells' mean density is 4.757 g/cm³."]}, "run_times": ["melt and quench on the learned potential PET-MAD-S 1.6 (with VASP's single points, to correct its pressure), 6 runs (100 to 103 atoms): 10,015 to 12,469 s each on 4 vCPUs (AMD EPYC).", "r²SCAN+rVV10 relaxation in VASP, 6 runs (100 to 103 atoms): 318 to 979 s each on 16 vCPUs (AMD EPYC).", "r²SCAN response to a field in VASP, 4 runs (100 to 103 atoms): 1,916 to 4,516 s each on 16 vCPUs (AMD EPYC).", "r²SCAN+rVV10 force constants in VASP, 4 runs (100 to 103 atoms): 587 to 857 s each on 16 vCPUs (AMD EPYC).", "r²SCAN+rVV10 elastic constants in VASP, 5 runs (103 atoms): 630 to 1,064 s each on 16 vCPUs (AMD EPYC, Intel Xeon).", "HSE06 levels in VASP, 4 runs (100 to 103 atoms): 172 to 266 s each on 16 vCPUs (AMD EPYC, Intel Xeon).", "r²SCAN optical spectrum in VASP, 4 runs (100 to 103 atoms): 597 to 811 s each on 16 vCPUs (AMD EPYC, Intel Xeon).", "r²SCAN+rVV10 elastic constants in VASP, with no result: 1,061 s on 16 vCPUs (AMD EPYC)."]}